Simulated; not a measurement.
{"formula": "AlVO4", "space_group": "I-4", "property": "surface energy and band edges", "of": {"face": "(1 1 2)", "terminations": ["half a plane of O, with 2 O at 1.13 Å and AlV at 1.25 Å beneath it as cut", "half a plane of O, with AlV at 1.50 Å beneath it as cut"]}, "method": {"name": "r²SCAN on a slab, with HSE06 for the band edges that are marked so", "program": "dft", "known_error": "In our tests on ten faces, ionisation energies were on average 0.4 eV off in HSE06 and 0.8 in r²SCAN, and up to 1.1 and 1.7 too low (MgO), and seven faces' affinities 0.3 and 0.4 eV off on average, and up to 0.9 and 1.2; the surface energy is untested."}, "notes": ["The band edges are the crystal's own, and leave out the face's states in the gap, which either side may hold.", "The cut leaves half of one plane on each side, and a face that ends in a whole plane can have very different values.", "The cut breaks 4.6 Al–O (1.75 Å) bonds per nm², for the two new faces together.", "The slab's two sides differ, so its energy and stress are their means, and any pair of numbers is in the order of the terminations.", "The slab is bare and stoichiometric. A learned potential (PET-OMat) chose its cut and starting positions, from which r²SCAN relaxed it, with its middle held. A reconstruction may have been missed.", "The remaining notes are on the crystal's structure and ground state.", "In our tests on thirteen oxides of pentavalent V, the gap in r²SCAN was from 13% narrower than the measured one to 30% wider, and more often wider."], "caution": "The crystal's structure or ground state is in some doubt; see the notes after the results.", "values": {"mean_surface_energy_J_per_m2": 0.84, "ionisation_energy_eV": [8.89, 8.92], "electron_affinity_eV": [5.06, 5.09], "ionisation_energy_hse06_eV": [9.66, 9.7], "electron_affinity_hse06_eV": [4.64, 4.68], "filled_surface_states_above_valence_top_eV": 0.55, "mean_tensile_surface_stress_averaged_over_directions_N_per_m": -0.2, "outer_atoms_move_out_from_slab_middle_A": [{"O": -0.13}, {"O": -0.08}]}, "structure": {"cell": {"a": 5.547, "c": 7.937}, "sites": [["Al", "2a", 0, 0, 0], ["V", "2c", 0, 0.5, 0.25], ["O", "8g", 0.0438, 0.2536, 0.1267]], "relaxed_in": "r²SCAN", "starting_structure": "a calculated one from the Open Quantum Materials Database", "slab": {"atoms": 42, "thickness_A": 19.5, "surface_cell": {"a": 5.58, "b": 7.84, "gamma": 90.0}}}, "ground_state": {"method": "r²SCAN", "program": "dft", "energy_above_hull_meV_per_atom": 40, "magnetic_order": "none"}, "notes_on_the_results": {"notes": ["The remaining notes are on the crystal's structure and ground state.", "The crystal's relaxation moved far from the starting structure.", "The crystal lies 40 meV per atom above another structure of this formula, one from the Materials Project in space group P-1."]}, "run_times": {"this_property": ["The learned potential PET-OMat, first guess at the structure, which DFT may not use (6 atoms): 14 s on 4 vCPUs (AMD EPYC).", "The learned potential PET-OMat, screening and relaxations of candidate slabs, 5 runs (at most 128 atoms): from 65 s (1 face) to 8.6 min (12 faces) on 16 vCPUs, summing to 17 min.", "r²SCAN single point, 14 runs: from 15 s (42 atoms, 12 k-points, cell with vacuum) to 7.2 min (96 atoms, 30 k-points, cell with vacuum) on 16 vCPUs, summing to 22 min.", "r²SCAN single point, 10 runs: from 9 s (12 atoms, 66 k-points) to 1.7 min (6 atoms, 1,500 k-points) on 4 vCPUs (Intel Xeon), summing to 5.7 min.", "r²SCAN relaxation in a fixed cell, 6 runs (9 k-points, cell with vacuum): from 37 s (42 atoms, 6 steps) to 2.0 min (48 atoms, 11 steps) on 16 vCPUs (Intel Xeon), summing to 7.1 min.", "r²SCAN single point with band energies, 3 runs (cell with vacuum): from 64 s (42 atoms, 12 k-points, bands at 22 k-points) to 1.9 min (42 atoms, 12 k-points, bands at 29 k-points) on 16 vCPUs (Intel Xeon), summing to 4.6 min.", "r²SCAN single point with band energies (6 atoms, 4×4×4 k-mesh, bands at 1 k-point): 7 s on 4 vCPUs (Intel Xeon).", "HSE06 single point with band energies (6 atoms, 4×4×4 k-mesh, bands at 1 k-point): 14 s on 16 vCPUs (AMD EPYC).", "HSE06 single point, 2 runs (30 atoms, 6 k-points, cell with vacuum): 84 to 91 s each on 16 vCPUs (Intel Xeon).", "Together these used 15 vCPU-hours.", "These runs were for 6 cuts of its faces together."]}}